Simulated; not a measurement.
{"material": "amorphous Ge₃₆Si₂₇Te₃₇", "nominal_atomic_percent": {"Ge": 36.0, "Si": 27.0, "Te": 37.0}, "how_its_cells_were_made": "A learned potential (a NEP) cooled 6 melts of about 100 atoms (starting temperature 1200 K) at 0.7 K/ps, under 0.3 GPa, and another, PET-MAD, annealed them. VASP, in r²SCAN+rVV10 without spin, then relaxed each glass's atoms and volume at 0 K. The melts were cooled under a load, which was chosen to bring six trial glasses near their measured densities. So fast a quench leaves more disorder than a real glass has, and the composition may really crystallise or unmix.", "cells": 6, "density": {"method": "The volume that VASP's r²SCAN+rVV10 gave after the learned potential's quench.", "known_error": "It was about 4% under the measured density in 32 chalcogenide glasses and films.", "g_per_cm3": 4.76}, "thermal_conductivity": {"method": "Calculated by the harmonic theory of Allen and Feldman, in r²SCAN+rVV10 without spin, by our plane-wave PAW DFT code. That relaxed each cell's atoms again at its volume, to 0.003 eV/Å, and found its force constants by perturbation theory, at 300 eV and Γ. They were interpolated to 4×4×4 wavevectors, with the long-ranged forces of the Born charges. Those forces are left out in cells 1, 2, 3 and 6, where the filled and empty levels at that k-point, which may be a defect's, lie within 0.5 eV, and the levels there are smeared by 0.05 eV. A mode's diffusivity sums its couplings to the others by the heat flux, and we gave that sum's delta function a Gaussian's standard deviation of 0.44 to 0.48 meV, which is four spacings of the lower half of the modes. The modes have Bose–Einstein statistics, and the structure is frozen at every temperature. Anharmonicity, the long free paths of sound waves, any electrons' heat and a film's interfaces are left out.", "known_error": "It usually reads low, and it failed its check on changes. For about 35 chalcogenide glasses and films at room temperature, it gave a median of about 0.75 of the measured value, and 0.6 to 1.15 for eight in ten. Most bulk selenides read about 0.7, as did Ge₂Sb₂Te₅, the best-measured film, while one laboratory's films and two Te-rich glasses mostly read high. It followed the changes among bulk Ge–Ga–Se glasses, but among like tellurides it did worse than assuming none. Other temperatures are unchecked, and many such glasses soften or crystallise below 600 K.", "numerical_tests": "In tests on about ten chalcogenide cells, another k-point moved the value at 300 K by up to 4%, and the recommended 500 eV by about 1% at most. Leaving out the Born charges' forces lowered it by 2 to 6%. VASP's force constants, with our own sum, gave 7% more in one cell. Twice the atoms moved GeSe₂'s by −1 ± 3%.", "at_300_k_w_per_m_k": 0.181, "its_standard_error_over_the_cells": 0.006, "by_cell_at_300_k_w_per_m_k": {"1": 0.202, "2": 0.163, "3": 0.178, "4": 0.17, "5": 0.186, "6": 0.186}, "thermal_diffusivity_at_300_k_mm2_per_s": 0.134, "by_temperature_w_per_m_k": {"100 K": 0.159, "150 K": 0.171, "200 K": 0.177, "250 K": 0.179, "300 K": 0.181, "400 K": 0.183, "500 K": 0.183, "600 K": 0.184}}, "minimum_thermal_conductivity": {"method": "Cahill and Pohl's formula, for comparison, with the speeds of sound from Voigt's averages of VASP's r²SCAN+rVV10 elastic constants. For those a learned potential proposed how the ions follow a strain.", "known_error": "It reads high. For about 35 chalcogenides, the value at 300 K was a median 1.3 times the measured one, and 1.1 to 2.1 for eight in ten. Such cells' Young's moduli average about 14% under the measured ones, so the speeds are probably a little low.", "longitudinal_and_transverse_speeds_km_per_s": [3.32, 1.89], "at_300_k_w_per_m_k": 0.41, "at_high_temperature_w_per_m_k": 0.43}, "thermodynamics": {"method": "Our harmonic sums over the same r²SCAN+rVV10 modes of our DFT code, at constant volume.", "known_error": "They weren't checked against measurements. They leave out anharmonicity, expansion, the glass transition and the configurational entropy.", "heat_capacity_j_per_g_k": {"100 K": 0.194, "150 K": 0.236, "200 K": 0.261, "250 K": 0.275, "300 K": 0.284, "400 K": 0.294, "500 K": 0.299, "600 K": 0.301}, "vibrational_entropy_at_300_k_j_per_k_and_mole_of_atoms": 37.1, "zero_point_energy_mev_per_atom": 32.8}, "vibrations": {"method": "Our sums over the same harmonic r²SCAN+rVV10 modes and Allen–Feldman diffusivities of our DFT code, with the cells pooled. A participation ratio is 1 where all atoms share a mode's energy equally.", "known_error": "They weren't checked against measurements. In four cells of various glasses, VASP's wavenumbers agreed within about 5 cm⁻¹ (root mean square). So small a cell describes the lowest band poorly, and overstates a localised mode's participation ratio.", "columns": ["per cent of the modes", "their mean diffusivity in mm²/s", "per cent of the conductivity at 300 K", "their mean participation ratio at Γ", "per cent of the infrared intensity at Γ, by the Born charges of cells 4 and 5"], "by_wavenumber_per_cm": {"0 to 50": [11.5, 0.347, 32.4, 0.27, 6.7], "50 to 100": [27.0, 0.2, 43.4, 0.37, 16.4], "100 to 150": [14.0, 0.109, 12.0, 0.29, 15.1], "150 to 200": [12.6, 0.068, 6.6, 0.2, 16.4], "200 to 250": [9.2, 0.042, 2.9, 0.15, 10.4], "250 to 300": [5.6, 0.022, 0.9, 0.12, 5.0], "300 to 350": [6.5, 0.018, 0.8, 0.07, 13.5], "350 to 400": [6.8, 0.018, 0.7, 0.07, 9.7], "400 to 450": [3.4, 0.009, 0.2, 0.06, 4.6], "450 to 500": [2.9, 0.008, 0.1, 0.06, 2.1], "500 to 550": [0.6, 0.001, 0.0, 0.04, 0.1]}}, "run_times": ["r²SCAN+rVV10 relaxation, perturbation theory and Allen–Feldman sums in our DFT code, 4 runs (100 atoms): 764 to 809 s each on 16 vCPUs (AMD EPYC).", "r²SCAN+rVV10 relaxation, perturbation theory with a field and Allen–Feldman sums in our DFT code, 2 runs (100 atoms): 869 to 940 s each on 16 vCPUs (AMD EPYC)."]}